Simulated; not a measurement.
{"formula": "Sr2YTaO6", "space_group": "P2_1/c", "property": "Bader charges", "method": {"name": "r²SCAN, with Bader's analysis of the density", "program": "our DFT code", "known_error": "In our tests on over 100 crystals, our DFT code's and VASP's mean charges of an element differed by 0.01 e in the median, and by about 0.3 e at most, in perchlorates, where our DFT code's match a calculation with all the electrons."}, "notes": ["A Bader charge is not an oxidation state: in a salt it's usually smaller, and in an alloy it also counts how the atoms share the space.", "Our own script averages the atoms' charges, and gives any maximum of the density on a bond between two like atoms of a non-metal or metalloid to those atoms.", "The values leave out spin–orbit coupling.", "The remaining notes are on the crystal's structure and ground state.", "In a wide-gap oxide of Ti, V, Nb, Ta, Mo or W, the gap in r²SCAN is typically 0 to 15% below the measured edge of absorption, by our tests."], "values": {"mean_charges_e": {"Sr": 1.62, "Y": 2.21, "Ta": 3.01, "O": -1.41}, "mean_basin_volumes_Å3": {"Sr": 16.5, "Y": 12.0, "Ta": 8.9, "O": 14.5}}, "structure": {"cell": {"a": 5.808, "b": 5.884, "c": 10.07, "beta": 125.02}, "sites": [["Sr", "4e", 0.258, 0.0363, 0.7496], ["Y", "2a", 0, 0, 0], ["Ta", "2d", 0.5, 0, 0.5], ["O", "4e", 0.1848, 0.0238, 0.2655], ["O", "4e", 0.2676, 0.6973, 0.041], ["O", "4e", 0.3502, 0.226, 0.0447]], "relaxed_in": "r²SCAN", "starting_structure": "a measured one from the Crystallography Open Database"}, "ground_state": {"method": "r²SCAN", "program": "our DFT code", "energy_above_hull_meV_per_atom": 0, "magnetic_order": "none"}, "run_times": {"this_property": ["Our DFT code, r²SCAN single point with Bader charges (20 atoms, 150 k-points): 11 s on 16 vCPUs (Intel Xeon)."]}}